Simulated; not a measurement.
{"formula": "ZrFe4B4", "space_group": "P4_2/nmc", "property": "relaxed structure and formation energy", "method": {"name": "r²SCAN", "program": "dft", "known_error": "On magnetic metals in our tests, it missed measured formation enthalpies by 0.08 eV per atom and volumes by 2% on average. Its competing phases and elements may have used any of our builds. Put on one zero, their energies agreed within 0.13 meV per atom in nine of ten, but about one magnetic run in fifty ended in another state."}, "notes": ["A learned potential took the relaxation's first steps, and DFT finished it. No distortion of lower symmetry was looked for, except any that an order of spins or orbitals brings, so the crystal may be unstable against one.", "The hull is built from a list of measured and predicted phases of these elements, in the same method. Most of those were relaxed by a learned potential and then loosely by DFT, which in a few left the potential's cell as it was.", "In our tests the cohesive energies of 22 transition metals missed by 0.4 eV per atom on average, and a compound carries its elements' errors in proportion.", "The states at the Fermi level are averaged over about 0.1 eV.", "The formation energy is relative to ω-Zr (lower in r²SCAN than its usual form), ferromagnetic bcc Fe and α-rhombohedral B.", "Our list of phases has no other structure of this formula, so none was compared.", "r²SCAN puts the magnetic metals Cr, Fe and Co too low in energy beside many of their compounds, so one that has been made can seem unstable, most of all where that element is among its competing phases. In our tests, the formation energies of CoSb, Co₂P, Zr₂Co, HfCo₂, FeGe, FeSi and Cr₃Si lay about 0.1 to 0.2 eV per atom above measured ones, but those of Pt's alloys with Cr or Fe (CrPt₃, FePt, FePt₃ and Fe₃Pt) lay about as far below."], "caution": "Some of these results are doubtful; see the notes after them.", "values": {"formation_energy_eV_per_atom": -0.306, "energy_above_hull_meV_per_atom": 210, "cohesive_energy_eV_per_atom": 5.76, "band_gap_eV": 0.0, "states_at_fermi_level_per_eV_per_atom": 0.31, "unenhanced_sommerfeld_coefficient_mJ_per_K2_per_mol_of_atoms": 0.73, "density_g_per_cm3": 7.08, "volume_Å3_per_atom": 9.33, "magnetic_order": "antiferromagnetic", "kind_of_order_is_decided_in_this_method": true, "net_moment_μB_per_formula_unit": 0.0, "dimensions_of_bonding": 3, "is_polar": false, "nearest_neighbours_Å": {"B–B": 1.74, "Fe–B": 2.02, "Zr–Fe": 2.76}, "neighbours": {"Zr": "12 Fe (4 at 2.76 and 8 at 2.94 Å) and 12 B (4 at 2.83 and 8 at 2.84 Å)", "Fe": "5 B (2 at 2.02, 1 at 2.04 and 2 at 2.09 Å), 6 Fe (4 at 2.42 to 2.55 and 2 at 2.93 Å) and 3 Zr (1 at 2.76 and 2 at 2.94 Å)", "B": "1 B at 1.74 Å, 5 Fe (2 at 2.02, 1 at 2.04 and 2 at 2.09 Å) and 3 Zr (1 at 2.83 and 2 at 2.84 Å)"}, "lowest_mixture_of_other_formulas": [{"formula": "Fe2B", "space_group": "I4/mcm", "share_of_atoms": 0.667, "formation_energy_eV_per_atom": -0.243, "structure_is_from": "the Materials Project"}, {"formula": "ZrB2", "space_group": "P6/mmm", "share_of_atoms": 0.333, "formation_energy_eV_per_atom": -1.063, "structure_is_from": "the Materials Project"}], "energy_above_that_mixture_meV_per_atom": 210}, "structure": {"origin_choice": 2, "cell": {"a": 4.964, "c": 6.815}, "sites": [["Zr", "2a", 0.75, 0.25, 0.75], ["Fe", "8g", 0.25, 0.5064, 0.6146], ["B", "8g", 0.25, 0.0743, 0.9077]], "relaxed_in": "r²SCAN", "before_relaxation": {"source": "a calculated one from the Alexandria database", "space_group": "P4_2/nmc", "origin_choice": 2, "cell": {"a": 4.972, "c": 6.834}, "sites": [["Zr", "2a", 0.75, 0.25, 0.75], ["Fe", "8g", 0.25, 0.5068, 0.6155], ["B", "8g", 0.25, 0.0745, 0.909]]}}, "notes_on_the_results": {"notes": ["DFT often gives a metal weak moments that the real one lacks, so this one's may not be real.", "In its magnetic order, a distortion shifts atoms by up to 0.01 Å, which is averaged out in the structure that is given."]}, "run_times": {"relaxation_and_ground_state": ["The learned potential PET-OMat, first guess at the structure, which DFT may not use (18 atoms): 8 s on 4 vCPUs (AMD EPYC).", "r²SCAN single point, 7 runs (18 atoms): from 14 s (256 k-points, light settings) to 48 s (256 k-points, spin-polarised, light settings) on 4 vCPUs (AMD EPYC), summing to 3.5 min.", "r²SCAN single point, 37 runs (spin-polarised): from 7 s to 65 s (both of those: 18 atoms, 256 k-points, light settings) on 16 vCPUs, summing to 19 min.", "r²SCAN relaxation, 5 runs: from 11 s (18 atoms, 256 k-points, 6 steps) to 81 s (36 atoms, 128 k-points, spin-polarised, 7 steps) on 16 vCPUs (AMD EPYC), summing to 3.0 min.", "r²SCAN single point with band energies (18 atoms, 500 k-points, bands at 337 k-points, spin-polarised): 47 s on 16 vCPUs (AMD EPYC).", "Together these used 6.4 vCPU-hours."]}}